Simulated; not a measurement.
{"formula": "Sr2SnO4", "space_group": "Cmce", "property": "a calculation that gave no result", "of": {"calculation": "a search for hops in a learned potential", "settings": {"ion": "Sr", "by": "interstitial"}}, "method": {"name": "a search for hops in a learned potential, for the crystal as relaxed in r²SCAN", "program": "UPET 0.3.1, and the DFT code"}, "notes": ["The remaining notes are on the crystal's structure and ground state.", "The gap in r²SCAN is typically 20 to 30% too narrow, by our tests."], "structure": {"cell": {"a": 5.719, "b": 12.534, "c": 5.806}, "sites": [["Sr", "8f", 0, 0.1469, 0.4873], ["Sn", "4a", 0, 0, 0], ["O", "8e", 0.25, 0.4834, 0.25], ["O", "8f", 0, 0.1628, 0.0466]], "relaxed_in": "r²SCAN", "starting_structure": "a calculated one from the Materials Project"}, "ground_state": {"method": "r²SCAN", "program": "dft", "energy_above_hull_meV_per_atom": 0, "magnetic_order": "none"}, "notes_on_the_results": {"notes": ["No barrier is given for interstitial Sr, since the search in the learned potential failed to reach the saddle of a hop that may decide the barrier, and a second search, in PET-OMat, gave no sound path either. So DFT had no sound path to calculate. The search ran in the learned potential PET-MAD, in a supercell of 84 atoms that repeats every 11.6 Å, with the crystal's lattice held. The interstitial and its saddles were then relaxed again in a cell of 252 atoms (12.5 Å), whose energies are given. The potential has no notion of charge. The interstitial is at (0.25, 0.25, 0.25), with 6 O at 2.41 to 2.61 Å and 4 Sn at 3.62 Å. Energies are counted from the interstitial's lowest form. The lowest hops are one in which 2 atoms move together, by 2.44 and 2.38 Å, with its saddle at 0.04 eV (2.37 in the smaller cell); another in which 2 atoms move together, by 2.44 and 2.38 Å, at 0.90 eV; one of 2.89 Å along c, at 1.90 eV; one of 2.86 Å along a, at 2.02 eV; one in which 2 atoms move together, by 2.44 and 2.44 Å, at 2.02 eV in the smaller cell. A saddle that is given only for the smaller cell couldn't be followed into the larger. Of 22 candidate hops, 16 were followed to a saddle, and 9 of those proved to be several hops in a row. As the potential relaxes them, without DFT, the hops that it followed to a saddle cross the crystal along c at 0.04 eV, which fails a check and may be far off. That figure doesn't count as a value. Halfway along, and roughly relaxed by the potential in the smaller cell, one hop whose saddle wasn't reached lies at 0.27 eV. The search broke down there, so that is no result. Its band had its highest image at 8.78 eV when given up, which is no result either. The search was then repeated with PET-OMat as the potential. As the potential relaxes them, without DFT, the hops that it followed to a saddle cross the crystal in the ac plane at 0.63 eV, which is at best an upper limit. That figure doesn't count as a value. Halfway along, and roughly relaxed by the potential in the smaller cell, one hop whose saddle wasn't reached lies at 0.20 eV. The search broke down there, so that is no result. Its band had its highest image at 5.81 eV when given up, which is no result either. Every barrier, place, length and energy here, but the perfect crystal's, comes from structures that the learned potential relaxed and DFT didn't. Fixed settings of the search for hops, unless a run says otherwise: BFGS relaxes the defect's forms to 0.015 eV/Å or for 150 steps, whichever comes first. A band starts with 5 to 9 images between its ends, and has springs of 1 eV/Å² and the improved tangent. FIRE moves it to 0.3 eV/Å or for 25 steps, and then, with its top image climbing and looser limits for the others, to 0.04 eV/Å or for 80 steps. A band that passes a resting place is split there. A top image that hasn't settled is then moved on its own, by BFGS. A hop is given up if its ends relax to other places, if over 0.12 eV/Å is left on its top image, or if an atom jumps over 2.2 Å between images. In a larger cell BFGS relaxes each form and saddle to 0.01 eV/Å or for 110 steps, with a saddle kept from moving along its band. Any band still running 120 minutes into the search is stopped, and so is any relaxation at 180 minutes. Within one search, any second potential only recalculates the energies, with no atom moved, and its figures aren't given here."]}, "run_times": {"this_calculation": ["The learned potential PET-MAD, relaxations and nudged elastic bands for an interstitial's hops (85 atoms, at least 16 paths, minima and saddles relaxed again with 253 atoms): 84 min on 16 vCPUs (Intel Xeon).", "The learned potential PET-OMat, relaxations and nudged elastic bands for an interstitial's hops (85 atoms, at least 18 paths, minima and saddles relaxed again with 253 atoms): 1.7 h on 16 vCPUs (AMD EPYC).", "Together these used 49 vCPU-hours."]}}